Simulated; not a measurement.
{"formula": "Ca2MgO3", "space_group": "P-3m1", "property": "surface energy and band edges", "of": {"face": "(2 1 -3 2)", "termination": "Ca2MgO3, with Ca2MgO3 at 1.03 Å beneath it as cut"}, "method": {"name": "r²SCAN on a slab, with HSE06 for the band edges that are marked so", "program": "dft", "known_error": "In our tests on ten faces, ionisation energies were on average 0.4 eV off in HSE06 and 0.8 in r²SCAN, and up to 1.1 and 1.7 too low (MgO), and seven faces' affinities 0.3 and 0.4 eV off on average, and up to 0.9 and 1.2; the surface energy is untested."}, "notes": ["The band edges are the crystal's own, and leave out the face's states in the gap.", "The cut breaks 16.8 Ca–O (2.35 Å) and 8.4 Mg–O (2.22 Å) bonds per nm², for the two new faces together.", "The slab is bare and stoichiometric. A learned potential (PET-OMat) chose its cut and starting positions, from which r²SCAN relaxed it, with its middle held. A reconstruction may have been missed.", "The remaining notes are on the crystal's structure and ground state.", "The gap in r²SCAN is typically 20 to 30% too narrow, by our tests."], "caution": "Some of these results are doubtful; see the notes after them.", "values": {"surface_energy_J_per_m2": 1.21, "ionisation_energy_eV": 4.53, "electron_affinity_eV": -0.07, "ionisation_energy_hse06_eV": 5.16, "electron_affinity_hse06_eV": -0.57, "gap_at_face_eV": 3.5, "empty_surface_states_below_conduction_bottom_eV": 1.09, "tensile_surface_stress_averaged_over_directions_N_per_m": 1.2, "outer_atoms_move_out_from_slab_middle_A": {"O": {"least": -0.18, "greatest": 0.09}, "Ca": 0.07, "Mg": -0.41}}, "structure": {"cell": {"a": 3.257, "c": 7.999}, "sites": [["Ca", "2d", "1/3", "2/3", 0.323], ["Mg", "1a", 0, 0, 0], ["O", "1b", 0, 0, 0.5], ["O", "2d", "1/3", "2/3", 0.8536]], "relaxed_in": "r²SCAN", "starting_structure": "a calculated one from the Open Quantum Materials Database", "slab": {"atoms": 90, "thickness_A": 15.5, "surface_cell": {"a": 8.62, "b": 8.64, "gamma": 106.6}}}, "ground_state": {"method": "r²SCAN", "program": "dft", "energy_above_hull_meV_per_atom": 80, "magnetic_order": "none"}, "notes_on_the_results": {"notes": ["The lowest of the face's empty states lies only 1.02 eV under the vacuum level, and so may reach well outside the face."]}, "run_times": {"this_property": ["The learned potential PET-OMat, first guess at the structure, which DFT may not use (6 atoms): 11 s on 4 vCPUs (AMD EPYC).", "The learned potential PET-OMat, screening and relaxations of candidate slabs, 3 runs (at most 128 atoms): from 50 s (1 face) to 3.2 min (14 faces) on 16 vCPUs (AMD EPYC), summing to 4.8 min.", "r²SCAN relaxation in a fixed cell (30 atoms, 10 k-points, cell with vacuum, 4 steps): 18 s on 4 vCPUs (Intel Xeon 6975P-C).", "r²SCAN single point, 2 runs: 8 s (6 atoms, 231 k-points) and 18 s (30 atoms, 21 k-points, cell with vacuum) on 4 vCPUs (Intel Xeon 6975P-C).", "r²SCAN relaxation in a fixed cell, 7 runs (cell with vacuum): from 20 s (48 atoms, 10 k-points, 5 steps) to 52 s (84 atoms, 6 k-points, 6 steps) on 16 vCPUs (AMD EPYC), summing to 3.7 min.", "r²SCAN single point, 11 runs (cell with vacuum): from 15 s (60 atoms, 4 k-points) to 70 s (84 atoms, 12 k-points) on 16 vCPUs (AMD EPYC), summing to 6.6 min.", "r²SCAN single point, 3 runs: from 9 s (6 atoms, 216 k-points) to 18 s (30 atoms, 8 k-points, cell with vacuum) on 4 vCPUs (AMD EPYC), summing to 39 s.", "r²SCAN single point with band energies, 4 runs (cell with vacuum): from 40 s (48 atoms, 21 k-points, bands at 23 k-points) to 2.4 min (84 atoms, 12 k-points, bands at 20 k-points) on 16 vCPUs (AMD EPYC), summing to 5.9 min.", "r²SCAN single point with band energies, 2 runs (6 atoms, bands at 1 k-point): 4 s (72 k-points) and 4 s (144 k-points) on 4 vCPUs (Intel Xeon).", "HSE06 single point with band energies (6 atoms, 72 k-points, bands at 1 k-point): 5 s on 16 vCPUs (AMD EPYC).", "HSE06 single point, 4 runs (cell with vacuum): from 37 s (30 atoms, 8 k-points) to 68 s (60 atoms, 4 k-points) on 16 vCPUs (AMD EPYC), summing to 3.7 min.", "Together these used 6.7 vCPU-hours.", "These runs were for 4 cuts of its faces together."]}}